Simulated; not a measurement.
{"material": "amorphous Sn₆₂Zn₃₈ oxide", "family": "amorphous oxide semiconductors", "design": {"base": "Zn", "second": "Sn", "second_percent": 62, "third": null, "third_percent": 0, "fourth": null, "fourth_percent": 0}, "nominal_atomic_percent": {"O": 61.83, "Sn": 23.66, "Zn": 14.5}, "method": "The learned potential PET-MAD-S 1.6 cooled 6 melts of about 101 atoms (starting temperature 3200 to 3600 K) at 71 to 230 K/ps, with its pressure corrected to DFT's, to 45% of their starting temperature, and then to 300 K in a few ps. r²SCAN+rVV10 then relaxed each glass's atoms and volume at 0 K. Springs kept the hot anions from pairing. So fast a quench leaves more disorder than a real glass has, and the composition may really crystallise or unmix. VASP then calculated the cells in r²SCAN+rVV10 at one k-point, without spin. A cell counts as relaxed if no force is over 0.15 eV/Å. A learned potential proposes how the ions follow a strain or a field, and directions in which it slides are pinned. That can leave one cell's modulus a fifth too high. The moduli are Voigt's averages, an upper bound. Neighbours are counted within 1.32 times the cation's usual distance to its three nearest anions, and their means are over the cations. The mean bond length averages each kind of bond's median. The formation energy is from the elements' crystals and molecules, whose runs had their own cutoff and k-meshes, with no correction. The electrons' responses are plain r²SCAN's. ε∞ is from our DFT code, by perturbation theory on a 3×3×3 mesh, with the cells as VASP had relaxed them. The ions' part of κ is VASP's, with Born charges from a finite field at one k-point. The spectrum is VASP's, of independent electrons on a 3×3×3 mesh, with the empty bands raised by HSE06's shift. Tauc's line is fitted where α is 30,000 to 200,000 per cm, and no gap is given where it ends well below the cells' lowest transitions. The index is at 633 nm, from our DFT code's ε∞, with that spectrum's dispersion.", "check_against_measurements": {"summary": "Against measurements on dense films and bulk glasses of oxides and oxynitrides, this method's mean error, and its root-mean-square error in a change, were: density 1% low and 5% (45 cases); Young's modulus 18% low and 21% (29 cases); index 1% high and 3% (34 cases); dielectric constant κ 3% low and 37% (76 cases); Tauc gap 13% low and 23% (31 cases, and 1 with no value). Over amorphous materials of all sorts, they were 1% high and 2% for 50 bond lengths, and 1% high and 13% for 53 coordination numbers. No formation energy or thermal conductivity was compared. Those cases had ε∞ from VASP's finite field at one k-point, so the index and κ with our DFT code's ε∞ haven't been compared with measurements.", "properties": {"density": {"bar": "met", "least_change_taken_as_resolved": "12%"}, "Young's modulus": {"bar": "missed, with an error in a change of 21% (23% among films), against a bar of 11% and 64% for predicting no change", "least_change_taken_as_resolved": "26%"}, "refractive index": {"bar": "missed, with an error in a change of 4.1% among films, against a bar of 3.5% and 19% for predicting no change", "least_change_taken_as_resolved": "7%"}, "dielectric constant κ": {"bar": "missed, with an error in a change of 37% (45% among films), against a bar of 15% and 90% for predicting no change", "least_change_taken_as_resolved": "57%"}, "mean bond length": {"bar": "missed, with an error in a change of 2.7% among films, against a bar of 2% and 22% for predicting no change", "least_change_taken_as_resolved": "4%"}, "mean coordination number": {"bar": "missed, with an error in a change of 13% (15% among films), against a bar of 10% and 69% for predicting no change", "least_change_taken_as_resolved": "17%"}}}, "density_g_per_cm3": {"mean": 6.298, "standard_error": 0.037, "cells": 6}, "youngs_modulus_gpa": {"mean": 108.836, "standard_error": 3.942, "cells": 6}, "refractive_index": {"mean": 2.117, "standard_error": 0.004, "cells": 4}, "static_dielectric_constant": {"mean": 15.683, "standard_error": 0.532, "cells": 4}, "mean_coordination": {"mean": 5.358, "standard_error": 0.069, "cells": 6}, "mean_bond_length_angstrom": {"mean": 2.048, "standard_error": 0.004, "cells": 6}, "formation_energy_ev_per_atom": {"mean": -1.7, "standard_error": 0.004, "cells": 6}, "reuss_lower_bound_on_youngs_modulus_gpa": 96.563, "neighbours": {"O": {"Sn": {"number": 2.242, "median_distance_angstrom": 2.065}, "Zn": {"number": 1.064, "median_distance_angstrom": 2.013}}, "Sn": {"O": {"number": 5.854, "median_distance_angstrom": 2.065}}, "Zn": {"O": {"number": 4.545, "median_distance_angstrom": 2.013}}}, "notes_on_the_results": {"remarks": ["1 of the 6 melts showed Bragg peaks at first, and ended amorphous only when cooled again, faster.", "HSE06's highest filled and lowest empty levels at Γ, which may be a defect's, lie 2.18, 2.36, 2.32, 2.42 eV apart in the cells. It puts the six levels on each side of the gap 1.19 eV further apart, on average, than r²SCAN does.", "No Tauc gap is given, since the fitted line ends below the cells' lowest transitions.", "The cells' own indices are 2.109, 2.120, 2.127, 2.114, and those cells' mean density is 6.267 g/cm³."]}, "run_times": ["melt and quench on the learned potential PET-MAD-S 1.6, 5 runs (100 to 102 atoms): 2,978 to 4,493 s each on 16 vCPUs (AMD EPYC, Intel Xeon).", "r²SCAN response to a field in our DFT code, 4 runs (100 to 102 atoms): 28 to 34 s each on one H100."]}